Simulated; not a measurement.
{"series": "Adatoms on Ta(110) with Pb in a quarter of its top layer", "what_changes": "the adatom", "about": "These values are gathered from the members' own records, and the series may have further members that aren't given here. A pair of members is compared in the methods that have both. The methods disagree on it if two put it in opposite orders, each by more than any stated margin, and it's otherwise too close to tell if one is within that margin. Signs are counted likewise. A percentage is null where the mean size is within the margin. Agreement between methods doesn't show that they're right.", "quantities": [{"quantity": "barrier for hopping, in the easiest direction, in eV", "methods_and_checks": ["Plane-wave PAW in the DFT code. Sites and paths were searched on a learned potential that was corrected to each member's first method, and were converged in every semilocal one, while any hybrid's values are single points. A barrier for hopping is the highest saddle on the lowest route that was found from the adatom's lowest site to a copy of it, less that site's energy. On flat faces, mostly of metals, r²SCAN+rVV10's barriers have a median error of 26% against 87 measurements, which misses our mark of 20%. No strained, capped, alloyed or partly covered metal was among them."], "members": [{"member": "Co", "note": "Its own record lists a doubt, and the adatom is only metastable on the surface. A rearranged structure has an adsorption energy of -5.20 eV in r²SCAN+rVV10.", "r²SCAN+rVV10": 1.095, "PBEsol": 1.488, "RPBE": 1.368}, {"member": "Cu", "r²SCAN+rVV10": 0.873, "PBEsol": 0.873, "RPBE": 0.784}, {"member": "Mo", "note": "Its own record lists a doubt, and the adatom is only metastable on the surface. A rearranged structure has an adsorption energy of -5.83 eV in r²SCAN+rVV10.", "r²SCAN+rVV10": 1.31, "PBEsol": 1.401, "RPBE": 1.241}, {"member": "Ru", "note": "Its own record lists a doubt.", "r²SCAN+rVV10": 1.549, "PBEsol": 1.666, "RPBE": 1.469}, {"member": "W", "note": "Its own record lists a doubt, and the adatom is only metastable on the surface. A rearranged structure has an adsorption energy of -7.74 eV in r²SCAN+rVV10.", "r²SCAN+rVV10": 1.536, "PBEsol": 1.613, "RPBE": 1.436}], "agreement": {"margin": 0.02, "all methods": {"on_each_member's_sign": {"agree": 5, "disagree": 0}, "on_each_pair's_order": {"agree": 8, "disagree": 1, "too_close_to_tell": 1}}, "PBEsol against r²SCAN+rVV10": {"on_each_member's_sign": {"agree": 5, "disagree": 0}, "on_each_pair's_order": {"agree": 8, "disagree": 1, "too_close_to_tell": 1}, "mean_difference": 0.136, "mean_absolute_difference_as_percent_of_the_mean_size": 10.7, "mean_absolute_difference_in_changes_between_members_as_percent_of_their_mean_size": 46.1}, "RPBE against r²SCAN+rVV10": {"on_each_member's_sign": {"agree": 5, "disagree": 0}, "on_each_pair's_order": {"agree": 8, "disagree": 1, "too_close_to_tell": 1}, "mean_difference": -0.013, "mean_absolute_difference_as_percent_of_the_mean_size": 9.6, "mean_absolute_difference_in_changes_between_members_as_percent_of_their_mean_size": 42.7}}}, {"quantity": "adsorption energy, in eV", "methods_and_checks": ["Plane-wave PAW in the DFT code. Sites and paths were searched on a learned potential that was corrected to each member's first method, and were converged in every semilocal one, while any hybrid's values are single points. An adsorption energy is from the clean slab and the free atom, and is negative where the atom binds. Against 26 measured adsorption energies of metal atoms, nearly all on metals, r²SCAN+rVV10's median error is 26% (0.53 eV; always guessing the measured median gives 15%), and it binds too strongly in 21. That misses our mark of 10%."], "members": [{"member": "Co", "note": "Its own record lists a doubt, and the adatom is only metastable on the surface. A rearranged structure has an adsorption energy of -5.20 eV in r²SCAN+rVV10.", "r²SCAN+rVV10": -4.005, "PBEsol": -5.126, "RPBE": -3.879}, {"member": "Cu", "r²SCAN+rVV10": -3.647, "PBEsol": -3.638, "RPBE": -2.858}, {"member": "Mo", "note": "Its own record lists a doubt, and the adatom is only metastable on the surface. A rearranged structure has an adsorption energy of -5.83 eV in r²SCAN+rVV10.", "r²SCAN+rVV10": -3.922, "PBEsol": -5.103, "RPBE": -3.919}, {"member": "Ru", "note": "Its own record lists a doubt.", "r²SCAN+rVV10": -6.141, "PBEsol": -7.105, "RPBE": -5.749}, {"member": "W", "note": "Its own record lists a doubt, and the adatom is only metastable on the surface. A rearranged structure has an adsorption energy of -7.74 eV in r²SCAN+rVV10.", "r²SCAN+rVV10": -5.451, "PBEsol": -6.41, "RPBE": -5.193}], "agreement": {"margin": 0.02, "all methods": {"on_each_member's_sign": {"agree": 5, "disagree": 0}, "on_each_pair's_order": {"agree": 9, "disagree": 1}}, "PBEsol against r²SCAN+rVV10": {"on_each_member's_sign": {"agree": 5, "disagree": 0}, "on_each_pair's_order": {"agree": 10, "disagree": 0}, "mean_difference": -0.843, "mean_absolute_difference_as_percent_of_the_mean_size": 18.3, "mean_absolute_difference_in_changes_between_members_as_percent_of_their_mean_size": 39.0}, "RPBE against r²SCAN+rVV10": {"on_each_member's_sign": {"agree": 5, "disagree": 0}, "on_each_pair's_order": {"agree": 9, "disagree": 1}, "mean_difference": 0.314, "mean_absolute_difference_as_percent_of_the_mean_size": 6.8, "mean_absolute_difference_in_changes_between_members_as_percent_of_their_mean_size": 28.2}}}, {"quantity": "barrier for exchange with a surface atom, in eV", "methods_and_checks": ["Plane-wave PAW in the DFT code. Sites and paths were searched on a learned potential that was corrected to each member's first method, and were converged in every semilocal one, while any hybrid's values are single points. In an exchange the adatom takes a surface atom's place, and that atom becomes the adatom. On flat faces, mostly of metals, r²SCAN+rVV10's barriers have a median error of 26% against 87 measurements, which misses our mark of 20%. No strained, capped, alloyed or partly covered metal was among them."], "members": [{"member": "Cu", "r²SCAN+rVV10": 0.861, "PBEsol": 0.845, "RPBE": 0.735}, {"member": "Mo", "note": "Its own record lists a doubt, and the adatom is only metastable on the surface. A rearranged structure has an adsorption energy of -5.83 eV in r²SCAN+rVV10.", "r²SCAN+rVV10": 0.668, "PBEsol": 0.707, "RPBE": 0.572}, {"member": "Ru", "note": "Its own record lists a doubt.", "r²SCAN+rVV10": 0.937, "PBEsol": 0.859, "RPBE": 0.709}], "agreement": {"margin": 0.02, "all methods": {"on_each_member's_sign": {"agree": 3, "disagree": 0}, "on_each_pair's_order": {"agree": 2, "disagree": 1}}, "PBEsol against r²SCAN+rVV10": {"on_each_member's_sign": {"agree": 3, "disagree": 0}, "on_each_pair's_order": {"agree": 2, "disagree": 0, "too_close_to_tell": 1}, "mean_difference": -0.0183, "mean_absolute_difference_as_percent_of_the_mean_size": 5.4, "mean_absolute_difference_in_changes_between_members_as_percent_of_their_mean_size": 43.5}, "RPBE against r²SCAN+rVV10": {"on_each_member's_sign": {"agree": 3, "disagree": 0}, "on_each_pair's_order": {"agree": 2, "disagree": 1}, "mean_difference": -0.15, "mean_absolute_difference_as_percent_of_the_mean_size": 18.2, "mean_absolute_difference_in_changes_between_members_as_percent_of_their_mean_size": 49.1}}}]}